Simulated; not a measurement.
{"material": "amorphous W₆₉Y₃₁", "nominal_atomic_percent": {"W": 69.0, "Y": 31.0}, "how_its_cells_were_made": "The learned potential PET-MAD-S 1.6 cooled 6 melts of about 100 atoms (starting temperature 2400 to 3000 K) at 19 to 23 K/ps, with its pressure corrected to DFT's, to 45% of their starting temperature, and then to 300 K in a few ps. VASP, in r²SCAN at one k-point, without spin, then relaxed each glass's atoms and volume at 0 K. So fast a quench leaves more disorder than a real glass has, and the composition may really crystallise or unmix.", "cells": 6, "density": {"method": "The volume that VASP's r²SCAN gave after the learned potential's quench.", "known_error": "Against 31 measured amorphous metals it was 3% high on average, and its root-mean-square error in a change was 9%.", "g_per_cm3": 12.3}, "resistivity": {"method": "Calculated by the Kubo–Greenwood formula, in r²SCAN without spin, by our plane-wave PAW DFT code, at 500 eV on a shifted 3×3×3 mesh. The formula's delta function is broadened to a half-width of 0.1 eV at 1/e of its height. The cells' conductivities are averaged over the axes and then over the cells. The structure is VASP's relaxed one, with no thermal motion, so the temperature enters only by the Fermi function. Spin–orbit coupling, localisation beyond the cell, and a real sample's impurities, voids and surfaces are left out.", "known_error": "It narrowly missed our bar on 93 measured amorphous metals with under 40% of Mn, Fe and Co. It was about 10% low on average, and the root-mean-square error of the logarithm was 26% (32% among films), against 53% for one constant. By a split made afterwards, the 71 that are based on transition metals give 21% against 28%, with 83% of clearly different pairs in the right order, where our bar is 85%. All ten that measure over 300 µΩ cm came out at 0.4 to 0.7 of that. Only one of the 93 held nitrogen, and none was a boride or phosphide of an early transition metal.", "numerical_tests": "In tests on other cells, a 4×4×4 mesh moved seven resistivities by −2 to +7%. In PBEsol, 200 atoms moved three glasses' by about 1%, and raised a better conductor's by 19%. Our own sum on VASP's matrix elements agreed within 3% in three cells, in r²SCAN and PBEsol.", "cautions": ["Some of these results are doubtful; see the notes after them."], "at_300_k_microohm_cm": 170.0, "its_standard_error_over_the_cells": 3.0, "by_cell_microohm_cm": {"1": 179.0, "2": 163.0, "3": 179.0, "4": 165.0, "5": 163.0, "6": 175.0}, "at_other_broadenings_microohm_cm": {"0.05 eV": 173.0, "0.2 eV": 168.0, "0.4 eV": 162.0}, "notes_on_the_results": {"cautions": ["In cells 1 and 3, the program found no broadening at which the conductivity is level at 300 K.", "Among the checked alloys that were calculated at 100 to 200 µΩ cm, one constant did as well as this method (22%), so a small difference from another such alloy may not be real."]}}, "thermal_conductivity": {"method": "The electrons' part is from the same Kubo–Greenwood sums, in r²SCAN without spin, by our plane-wave PAW DFT code. The vibrations' part is by the harmonic theory of Allen and Feldman, in r²SCAN without spin, by our plane-wave PAW DFT code. That relaxed the atoms of cells 1 and 2 again, and found the force constants by perturbation theory, at 500 eV and Γ with the levels smeared by 0.2 eV. They were interpolated to 4×4×4 wavevectors, and the theory's delta function was given a standard deviation of 0.4 to 0.43 meV. The structure is frozen at every temperature. Anharmonicity and the long free paths of sound waves are left out.", "known_error": "It failed our check on 17 totals from laboratories, with a root-mean-square error of the logarithm of 44%, against 42% for a guess from one resistivity for all. Without one paper's three Fe–Sn films, whose values are indirect, those are 27 and 39%. By a split made afterwards, the seven non-magnetic ones, all bulk glasses of Zr or Pd, give 9 and 15%, but are too few to judge by. The electrons' part has the resistivity's error. In five non-magnetic glasses the vibrations' part was 0.4 to 0.8 of what the measured total leaves after the Wiedemann–Franz law. Only room temperature was compared.", "total_at_300_k_w_per_m_k": 4.73, "electrons_part_at_300_k_w_per_m_k": 4.27, "their_lorenz_number_v2_per_k2": 2.42e-08, "vibrations_part_at_300_k_w_per_m_k": 0.46, "total_by_temperature_w_per_m_k": {"100 K": 1.82, "150 K": 2.58, "200 K": 3.3, "250 K": 4.02, "300 K": 4.73, "400 K": 6.16, "500 K": 7.62, "600 K": 9.1}}, "thermopower": {"method": "The same Kubo–Greenwood sums, in r²SCAN without spin, by our plane-wave PAW DFT code.", "known_error": "It isn't converged in the mesh or the broadening, and halving or doubling that flipped its sign in about a third of 270 alloys. In three papers' nine glasses, eight of them based on Ca or Ga, its sign was right, and its root-mean-square error was 4 µV/K, against 6 for guessing zero. It didn't follow their changes with composition.", "at_300_k_microvolt_per_k": 2.3, "its_standard_error_over_the_cells": 0.8, "at_other_broadenings_microvolt_per_k": {"0.05 eV": 4.1, "0.2 eV": 2.1}}, "density_of_states": {"method": "Our sums over the same levels, in r²SCAN without spin, by our plane-wave PAW DFT code, each broadened by exp(−x²/s²) with s = 0.15 eV, and counting both spins.", "known_error": "It wasn't checked against measurements. A measured Sommerfeld coefficient is larger than the bare one, by the electrons' coupling to vibrations and spins.", "at_the_fermi_level_per_ev_and_atom": 0.86, "bare_sommerfeld_coefficient_mj_per_k2_and_mole_of_atoms": 2.0, "by_depth_below_the_fermi_level_per_ev_and_atom": {"0.5 eV": 1.02, "1 eV": 1.1, "1.5 eV": 1.13, "2 eV": 1.14, "2.5 eV": 1.09, "3 eV": 0.96, "3.5 eV": 0.83, "4 eV": 0.64, "4.5 eV": 0.57, "5 eV": 0.51, "5.5 eV": 0.28, "6 eV": 0.16, "6.5 eV": 0.11, "7 eV": 0.07, "7.5 eV": 0.06, "8 eV": 0.04}}, "thermodynamics": {"method": "Our harmonic sums over the modes of cells 1 and 2, in r²SCAN without spin, by our plane-wave PAW DFT code, at constant volume and with no part for electrons or spins.", "known_error": "They weren't checked against measurements. They leave out anharmonicity, expansion, the glass transition and the configurational entropy.", "heat_capacity_j_per_g_k": {"100 K": 0.122, "150 K": 0.141, "200 K": 0.15, "250 K": 0.154, "300 K": 0.156, "400 K": 0.158, "500 K": 0.16, "600 K": 0.16}, "vibrational_entropy_at_300_k_j_per_k_and_mole_of_atoms": 40.3, "zero_point_energy_mev_per_atom": 23.4}, "run_times": ["r²SCAN ground state and Kubo–Greenwood sums in our DFT code, 6 runs (97 to 103 atoms): 275 to 432 s each on 16 vCPUs (AMD EPYC).", "r²SCAN relaxation, perturbation theory and Allen–Feldman sums in our DFT code, 2 runs (97 to 103 atoms): 3,782 to 3,981 s each on 16 vCPUs (AMD EPYC)."]}